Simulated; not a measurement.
{"formula": "C2H4F2O6Pb2S2", "space_group": "C2/c", "property": "spin–orbit splittings at the band edges", "method": {"name": "r²SCAN with spin–orbit coupling", "program": "dft", "known_error": "In our tests on 11 semiconductors with no atom heavier than tellurium, r²SCAN's split-off energies were typically 5% under the measured ones (in Carrier and Wei, arXiv:cond-mat/0403409), while its gaps are usually too narrow, and its spin splittings have had only one test against measurement (Sakano et al., arXiv:1205.3005)."}, "notes": ["The bands, and so the gap, were made self-consistent with spin–orbit coupling, with no atom moved.", "The crystal has an inversion, which with time reversal keeps every level twofold, so no band's spins are split.", "Coordinates of k are in the reciprocal axes of the conventional cell.", "The remaining notes are on the crystal's structure and ground state.", "The gap in r²SCAN+rVV10 is typically 20 to 30% too narrow, by our tests.", "With spin–orbit coupling a gap in r²SCAN+rVV10 is usually too narrow, so it needn't be nearer the real one than the gap without."], "structure": {"cell": {"a": 21.542, "b": 4.591, "c": 8.784, "beta": 100.11}, "sites": [["Pb", "8f", 0.1942, 0.0184, 0.352], ["H", "8f", 0.025, 0.2532, 0.6153], ["H", "8f", 0.0288, 0.2532, 0.4139], ["C", "8f", 0.0269, 0.3902, 0.5146], ["O", "8f", 0.0969, 0.2431, 0.1904], ["O", "8f", 0.1024, 0.2481, 0.9156], ["O", "8f", 0.1506, 0.3573, 0.5823], ["S", "8f", 0.1, 0.424, 0.0543], ["F", "8f", 0.2478, 0.4606, 0.8751]], "relaxed_in": "r²SCAN+rVV10", "starting_structure": "a measured one from the Crystallography Open Database"}, "values": {"r²SCAN_gap_without_the_coupling_eV": 4.98, "r²SCAN_gap_with_the_coupling_eV": 4.39, "valence_top_at": "near k = (0.17, 0.5, 0)", "conduction_bottom_at": "near k = (0.46, 0.42, 0.23)", "valence_spin_splitting_meV": 0, "valence_spin_splitting_coefficient_α_eV_Å": 0, "conduction_spin_splitting_meV": 0, "conduction_spin_splitting_coefficient_α_eV_Å": 0}, "ground_state": {"method": "r²SCAN+rVV10", "program": "dft", "energy_above_hull_meV_per_atom": 96, "magnetic_order": "none"}, "notes_on_the_results": {"notes": ["Without the coupling, neither edge is a threefold level that lies clear of the other bands, so no split-off energy is given."]}, "run_times": {"this_property": ["r²SCAN single point (36 atoms, 25 k-points): 14 s on 4 vCPUs (AMD EPYC).", "r²SCAN single point (36 atoms, 120 k-points): 13 s on 16 vCPUs (AMD EPYC).", "r²SCAN single point with band energies, 3 runs (36 atoms, 25 k-points): from 10 s (bands at 30 k-points) to 23 s (bands at 76 k-points) on 16 vCPUs (AMD EPYC), summing to 46 s.", "r²SCAN+SOC single point with band energies (36 atoms, 25 k-points, with a search for the band edges over many further k-points): 79 s on 16 vCPUs (AMD EPYC).", "Together these used 38 vCPU-minutes."]}}